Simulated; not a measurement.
{"formula": "Ba3Y4O9", "space_group": "R32", "property": "core-level binding energy in X-ray photoemission", "of": {"line": "Y 3d5/2"}, "method": {"name": "HSE06 without the valence electrons' spin–orbit coupling, with a core electron taken out of one atom in a supercell of 64 atoms, and the valence electrons relaxed (ΔSCF)", "program": "dft", "known_error": "In our tests without moments, this calculation in HSE06 put 15 measured lines of elements past Ti too low by 0.4 to 2.8 eV, so only differences between one element's crystals should be set against measurements."}, "notes": ["The hole leaves the supercell charged. The DFT code adds 0.52 eV for its periodic images, with the electrons' permittivity of 3.9 to 4.0 that it gives in r²SCAN.", "Counted from the valence band's top, an energy tells as much of that top as of the atom's charge, and a spectrum that is counted from the Fermi level would lie higher.", "The sites of Y are numbered as the structure lists them, and a value without a site is the mean over its atoms.", "The energies are the calculation's own, with no measured line to set their scale. In the supercell, the DFT code's search for a lower state of the electrons was off. Satellites, vibrations and surfaces are left out.", "The remaining notes are on the crystal's structure and ground state.", "The gap in r²SCAN is typically 20 to 30% too narrow, by our tests."], "values": {"binding_energy_from_the_valence_band_top_eV": 152.7, "binding_energy_from_the_valence_band_top_by_site_eV": {"Y1": 152.91, "Y2": 152.49}, "counted_from": "the valence band's top"}, "structure": {"cell": {"a": 6.096, "c": 25.438}, "sites": [["Ba", "3a", 0, 0, 0], ["Ba", "6c", 0, 0, 0.4169], ["Y", "6c", 0, 0, 0.1565], ["Y", "6c", 0, 0, 0.2819], ["O", "9d", 0.4357, 0, 0], ["O", "18f", 0.0138, 0.5694, 0.4437]], "relaxed_in": "r²SCAN", "starting_structure": "a calculated one from the Materials Project"}, "ground_state": {"method": "r²SCAN", "program": "dft", "energy_above_hull_meV_per_atom": 24, "magnetic_order": "none"}, "notes_on_the_results": {"notes": ["The same calculation in plain r²SCAN gives a mean of 154.71 eV. Part of that difference is the core's own, and alike in all of the element's crystals.", "The remaining notes are on the crystal's structure and ground state.", "The crystal's relaxation began in space group R3 with 16 atoms in the primitive cell, and ended within 0.03 Å of the higher symmetry of space group R32."]}, "run_times": {"this_property": ["HSE06 single point (16 atoms, 16 k-points): 22 s on 16 vCPUs (AMD EPYC).", "r²SCAN DFPT permittivity and Born charges with their ground state (16 atoms, 32 k-points, 144-point k-mesh for the field's response in a reduced basis): 90 s on 16 vCPUs (AMD EPYC).", "pydefect, image-charge correction: 1 s on 4 vCPUs (Intel Xeon).", "HSE06 ΔSCF core-level binding energy from a ground state and a spin-polarised core-hole run, 2 runs (64 atoms, 4 k-points): 9.7 to 9.8 min each on 16 vCPUs (AMD EPYC).", "r²SCAN single point (16 atoms, 16 k-points): 7 s on 4 vCPUs (AMD EPYC).", "r²SCAN ΔSCF core-level binding energy from a ground state and a spin-polarised core-hole run, 2 runs (64 atoms, 4 k-points): 21 to 24 s each on 16 vCPUs (AMD EPYC).", "Together these used 5.9 vCPU-hours."]}}